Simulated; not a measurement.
{"series": "recombinative desorption, as the face changes (reaction: H* + H* → H₂(g); crystal: GaN; cover of the other sites: H)", "what_changes": "the face", "about": "These values are gathered from the members' own records, and the series may have further members that aren't given here. A pair of members is compared in the methods that have both. The methods disagree on it if two put it in opposite orders, each by more than any stated margin, and it's otherwise too close to tell if one is within that margin. Signs are counted likewise. A percentage is null where the mean size is within the margin. Agreement between methods doesn't show that they're right.", "quantities": [{"quantity": "the barrier from the lowest earlier minimum on the surface to the saddle, in eV", "methods_and_checks": ["Plane-wave PAW DFT on slabs in the DFT code, with no zero-point terms. A learned potential proposed the structures, r²SCAN+rVV10 converged them, and any other method is a single point on those. This sort of step missed our check against measurements. Against 6 measured barriers to the desorption of H₂ from Si, Ge and diamond, and of HCl and HBr from Ge, with zero-point terms added and the lowest of our mechanisms for each, r²SCAN+rVV10 was off by 0.33 eV on average (15% of their mean size), and too high in 4. On the same structures the error was 0.34 eV (15%) in HSE06-D3(BJ), 0.43 eV (19%) in rev-vdW-DF2, 0.49 eV (21%) in RPBE. Of 8 differences over 0.3 eV between those cases, r²SCAN+rVV10 had the right sign in 8, and was off by 0.63 eV (39%) on average. Most of the references rest on desorption peaks with an assumed prefactor, and are uncertain by about 15%. The largest misses, on diamond, are each for one mechanism. RPBE has no dispersion term, so can put a state that dispersion binds, as it does a large adsorbed molecule, far too high. The methods' agreement is therefore also counted without it."], "members": [{"member": "(000-1), at two neighbouring top atoms (N–H and N–H), with one top atom in four uncovered", "note": "Its own record lists a doubt.", "r²SCAN+rVV10": 5.4, "HSE06-D3(BJ)": 5.81, "rev-vdW-DF2": 5.11, "RPBE": 5.19}, {"member": "(0001), at two neighbouring top atoms (Ga–H and Ga–H), with one top atom in four uncovered", "r²SCAN+rVV10": 2.55, "HSE06-D3(BJ)": 2.68, "rev-vdW-DF2": 2.41, "RPBE": 2.34}, {"member": "(0001)-2×2 with N adatoms, at an adatom and the nearest rest atom (N–H and Ga–H)", "r²SCAN+rVV10": 3.11, "HSE06-D3(BJ)": 3.2, "rev-vdW-DF2": 2.89, "RPBE": 2.88, "ωB97M-V": 3.44}], "agreement": {"margin": 0.03, "all methods but RPBE": {"on_each_member's_sign": {"agree": 3, "disagree": 0}, "on_each_pair's_order": {"agree": 3, "disagree": 0}}, "all methods": {"on_each_member's_sign": {"agree": 3, "disagree": 0}, "on_each_pair's_order": {"agree": 3, "disagree": 0}}, "HSE06-D3(BJ) against r²SCAN+rVV10": {"on_each_member's_sign": {"agree": 3, "disagree": 0}, "on_each_pair's_order": {"agree": 3, "disagree": 0}, "mean_difference": 0.21, "mean_absolute_difference_as_percent_of_the_mean_size": 5.7, "mean_absolute_difference_in_changes_between_members_as_percent_of_their_mean_size": 11.2}, "rev-vdW-DF2 against r²SCAN+rVV10": {"on_each_member's_sign": {"agree": 3, "disagree": 0}, "on_each_pair's_order": {"agree": 3, "disagree": 0}, "mean_difference": -0.217, "mean_absolute_difference_as_percent_of_the_mean_size": 5.9, "mean_absolute_difference_in_changes_between_members_as_percent_of_their_mean_size": 5.3}, "RPBE against r²SCAN+rVV10": {"on_each_member's_sign": {"agree": 3, "disagree": 0}, "on_each_pair's_order": {"agree": 3, "disagree": 0}, "mean_difference": -0.217, "mean_absolute_difference_as_percent_of_the_mean_size": 5.9, "mean_absolute_difference_in_changes_between_members_as_percent_of_their_mean_size": 0.7}}}, {"quantity": "the largest rise on the whole way from the reactants to the products, any desorption included, in eV", "methods_and_checks": ["Plane-wave PAW DFT on slabs in the DFT code, with no zero-point terms. A learned potential proposed the structures, r²SCAN+rVV10 converged them, and any other method is a single point on those. This sort of step missed our check against measurements. Against 6 measured barriers to the desorption of H₂ from Si, Ge and diamond, and of HCl and HBr from Ge, with zero-point terms added and the lowest of our mechanisms for each, r²SCAN+rVV10 was off by 0.33 eV on average (15% of their mean size), and too high in 4. On the same structures the error was 0.34 eV (15%) in HSE06-D3(BJ), 0.43 eV (19%) in rev-vdW-DF2, 0.49 eV (21%) in RPBE. Of 8 differences over 0.3 eV between those cases, r²SCAN+rVV10 had the right sign in 8, and was off by 0.63 eV (39%) on average. Most of the references rest on desorption peaks with an assumed prefactor, and are uncertain by about 15%. The largest misses, on diamond, are each for one mechanism. RPBE has no dispersion term, so can put a state that dispersion binds, as it does a large adsorbed molecule, far too high. The methods' agreement is therefore also counted without it."], "members": [{"member": "(000-1), at two neighbouring top atoms (N–H and N–H), with one top atom in four uncovered", "note": "Its own record lists a doubt.", "r²SCAN+rVV10": 5.4, "HSE06-D3(BJ)": 5.81, "rev-vdW-DF2": 5.11, "RPBE": 5.19}, {"member": "(0001), at two neighbouring top atoms (Ga–H and Ga–H), with one top atom in four uncovered", "r²SCAN+rVV10": 2.55, "HSE06-D3(BJ)": 2.68, "rev-vdW-DF2": 2.41, "RPBE": 2.34}, {"member": "(0001)-2×2 with N adatoms, at an adatom and the nearest rest atom (N–H and Ga–H)", "r²SCAN+rVV10": 3.11, "HSE06-D3(BJ)": 3.2, "rev-vdW-DF2": 2.89, "RPBE": 2.88, "ωB97M-V": 3.44}], "agreement": {"margin": 0.03, "all methods but RPBE": {"on_each_member's_sign": {"agree": 3, "disagree": 0}, "on_each_pair's_order": {"agree": 3, "disagree": 0}}, "all methods": {"on_each_member's_sign": {"agree": 3, "disagree": 0}, "on_each_pair's_order": {"agree": 3, "disagree": 0}}, "HSE06-D3(BJ) against r²SCAN+rVV10": {"on_each_member's_sign": {"agree": 3, "disagree": 0}, "on_each_pair's_order": {"agree": 3, "disagree": 0}, "mean_difference": 0.21, "mean_absolute_difference_as_percent_of_the_mean_size": 5.7, "mean_absolute_difference_in_changes_between_members_as_percent_of_their_mean_size": 11.2}, "rev-vdW-DF2 against r²SCAN+rVV10": {"on_each_member's_sign": {"agree": 3, "disagree": 0}, "on_each_pair's_order": {"agree": 3, "disagree": 0}, "mean_difference": -0.217, "mean_absolute_difference_as_percent_of_the_mean_size": 5.9, "mean_absolute_difference_in_changes_between_members_as_percent_of_their_mean_size": 5.3}, "RPBE against r²SCAN+rVV10": {"on_each_member's_sign": {"agree": 3, "disagree": 0}, "on_each_pair's_order": {"agree": 3, "disagree": 0}, "mean_difference": -0.217, "mean_absolute_difference_as_percent_of_the_mean_size": 5.9, "mean_absolute_difference_in_changes_between_members_as_percent_of_their_mean_size": 0.7}}}, {"quantity": "the reaction energy, in eV", "methods_and_checks": ["Plane-wave PAW DFT on slabs in the DFT code, with no zero-point terms. A learned potential proposed the structures, r²SCAN+rVV10 converged them, and any other method is a single point on those. This sort of step missed our check against measurements. Against 6 measured barriers to the desorption of H₂ from Si, Ge and diamond, and of HCl and HBr from Ge, with zero-point terms added and the lowest of our mechanisms for each, r²SCAN+rVV10 was off by 0.33 eV on average (15% of their mean size), and too high in 4. On the same structures the error was 0.34 eV (15%) in HSE06-D3(BJ), 0.43 eV (19%) in rev-vdW-DF2, 0.49 eV (21%) in RPBE. Of 8 differences over 0.3 eV between those cases, r²SCAN+rVV10 had the right sign in 8, and was off by 0.63 eV (39%) on average. Most of the references rest on desorption peaks with an assumed prefactor, and are uncertain by about 15%. The largest misses, on diamond, are each for one mechanism. RPBE has no dispersion term, so can put a state that dispersion binds, as it does a large adsorbed molecule, far too high. The methods' agreement is therefore also counted without it."], "members": [{"member": "(000-1), at two neighbouring top atoms (N–H and N–H), with one top atom in four uncovered", "note": "Its own record lists a doubt.", "r²SCAN+rVV10": 4.79, "HSE06-D3(BJ)": 5.17, "rev-vdW-DF2": 4.78, "RPBE": 4.53}, {"member": "(0001), at two neighbouring top atoms (Ga–H and Ga–H), with one top atom in four uncovered", "r²SCAN+rVV10": 2.41, "HSE06-D3(BJ)": 2.57, "rev-vdW-DF2": 2.22, "RPBE": 1.98}, {"member": "(0001)-2×2 with N adatoms, at an adatom and the nearest rest atom (N–H and Ga–H)", "r²SCAN+rVV10": 3.05, "HSE06-D3(BJ)": 3.14, "rev-vdW-DF2": 2.79, "RPBE": 2.55, "ωB97M-V": 3.21}], "agreement": {"margin": 0.03, "all methods but RPBE": {"on_each_member's_sign": {"agree": 3, "disagree": 0}, "on_each_pair's_order": {"agree": 3, "disagree": 0}}, "all methods": {"on_each_member's_sign": {"agree": 3, "disagree": 0}, "on_each_pair's_order": {"agree": 3, "disagree": 0}}, "HSE06-D3(BJ) against r²SCAN+rVV10": {"on_each_member's_sign": {"agree": 3, "disagree": 0}, "on_each_pair's_order": {"agree": 3, "disagree": 0}, "mean_difference": 0.21, "mean_absolute_difference_as_percent_of_the_mean_size": 6.1, "mean_absolute_difference_in_changes_between_members_as_percent_of_their_mean_size": 12.2}, "rev-vdW-DF2 against r²SCAN+rVV10": {"on_each_member's_sign": {"agree": 3, "disagree": 0}, "on_each_pair's_order": {"agree": 3, "disagree": 0}, "mean_difference": -0.153, "mean_absolute_difference_as_percent_of_the_mean_size": 4.5, "mean_absolute_difference_in_changes_between_members_as_percent_of_their_mean_size": 10.5}, "RPBE against r²SCAN+rVV10": {"on_each_member's_sign": {"agree": 3, "disagree": 0}, "on_each_pair's_order": {"agree": 3, "disagree": 0}, "mean_difference": -0.397, "mean_absolute_difference_as_percent_of_the_mean_size": 11.6, "mean_absolute_difference_in_changes_between_members_as_percent_of_their_mean_size": 10.1}}}]}